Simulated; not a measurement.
{"formula": "BiGaGeO5", "space_group": "C2/c", "property": "large polarons", "method": {"name": "r²SCAN, by Fröhlich's model and Feynman's solution of it, from the band masses, the Born charges and the vibrations at Γ", "program": "dft", "known_error": "In our tests on six simple semiconductors and halides, the electrons' coupling lay within 20% of the value that follows from measurements in five (listed by Devreese, arXiv:cond-mat/0004497) and was half of it in CuCl (whose measured phonon we took from memory), and holes, edges of d or f bands and compounds of Pb, Bi or Po weren't tested."}, "notes": ["Spin–orbit coupling is left out. Where an edge is made of the levels of Bi, other than s levels, it can change that carrier's mass severalfold, and the other values change with the mass.", "Masses are in electron masses, at the polar phonons' energy from each band edge, and α is the Fröhlich coupling. The model leaves out short-range forces, which can trap a carrier whatever its α.", "Here k is in the reciprocal vectors of the cell that is given.", "The remaining notes are on the crystal's structure and ground state.", "With spin–orbit coupling a gap in r²SCAN is usually too narrow, so it needn't be nearer the real one than the gap without."], "caution": "Some of these results are doubtful; see the notes after them.", "values": {"electron_frohlich_coupling": null, "electron_polaron_binding_meV": null, "electron_polaron_mass_m_e": null, "hole_frohlich_coupling": null, "hole_polaron_binding_meV": null, "hole_polaron_mass_m_e": null, "mean_longitudinal_polar_phonon_meV": null}, "structure": {"cell": {"a": 6.681, "b": 9.073, "c": 6.985, "beta": 112.54}, "sites": [["Bi", "4e", 0, 0.3136, 0.25], ["Ga", "4a", 0, 0, 0], ["Ge", "4e", 0, 0.6758, 0.25], ["O", "4e", 0, 0.076, 0.25], ["O", "8f", 0.1097, 0.2107, 0.6069], ["O", "8f", 0.192, 0.4332, 0.9364]], "relaxed_in": "r²SCAN", "starting_structure": "a calculated one from the Alexandria database"}, "ground_state": {"method": "r²SCAN", "program": "dft", "energy_above_hull_meV_per_atom": 39, "magnetic_order": "none"}, "notes_on_the_results": {"notes": ["A polar vibration is so soft that the coupling depends on small errors in the forces. The lowest polar one lies at 10 cm⁻¹, and its kinetic energy is 48% Bi, 24% O, 15% Ga and 13% Ge. Adding (2.5 meV)² to the square of each vibration's energy changes the coupling by more than our limit of 8%.", "ε∞ is 4.62 and ε₀ is too large to be sure of, and 1/ε∞ − 1/ε₀, as a mean over directions, is 0.210. The longitudinal polar modes that screen most lie between 9 and 97 meV. One mean stands for them only roughly. Of all this, only ε∞ counts as a value.", "Electrons, at a point near k = (0.19, 0, −0.19): the conductivity mass is 0.88, and α uses ⟨√m⟩² = 0.97. Summed over the polar modes, α is 4.48, and with a mean phonon of 37 meV the length √(ħ/2mω) is 10.3 Å. The polaron is bound by 176 meV, and its mass is 3.4. With the band's anisotropy, the coupling is taken to add to the polaron's mass as α = 4.98 would in a round band. By direction and band, the masses run from about 0.49 to 1.7 or more, so one mass stands for them only roughly. None of these numbers for the electrons counts as a value, since they rest on that soft vibration.", "Holes, at Γ: the conductivity mass is 1.6, and α uses ⟨√m⟩² = 1.8. Summed over the polar modes, α is 6.22, and with a mean phonon of 36 meV the length √(ħ/2mω) is 7.6 Å. The polaron is bound by 255 meV, and its mass is 33. With the band's anisotropy, the coupling is taken to add to the polaron's mass as α = 7.46 would in a round band. By direction and band, the masses run from about 1.0 to 7.4 or more, so one mass stands for them only roughly. The polaron's binding and mass are unsure, since so strongly coupled a carrier may well trap itself and hop, which a large polaron's model doesn't describe. None of these numbers for the holes counts as a value, since they rest on that soft vibration.", "The lowest vibration at Γ, at 10 cm⁻¹, is too near zero to tell whether the crystal would distort.", "The remaining notes are on the crystal's structure and ground state.", "Without spin–orbit coupling, a wide gap in r²SCAN of an oxide of Bi is typically within about 10% of the measured edge of absorption."]}, "run_times": {"this_property": ["r²SCAN DFPT Γ-point phonons, permittivity and Born charges with their ground state (16 atoms, 48 k-points, further k-points of its own for the field's response): 26 s on 16 vCPUs (AMD EPYC).", "r²SCAN DFPT Γ-point phonons with their ground state (16 atoms, 192 k-points): 98 s on 16 vCPUs (Intel Xeon).", "r²SCAN single point with band energies, 2 runs (16 atoms, 48 k-points): 13 s (bands at 105 k-points) and 17 s (bands at 197 k-points) on 16 vCPUs (Intel Xeon).", "r²SCAN single point with band energies (16 atoms, 48 k-points, bands at 1 k-point): 13 s on 4 vCPUs (Intel Xeon).", "Together these used 42 vCPU-minutes."]}}